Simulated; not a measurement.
{"formula": "Sb2Se3", "space_group": "P2_1/c", "property": "relaxed structure and formation energy", "method": {"name": "r²SCAN+rVV10", "program": "dft", "known_error": "On layered crystals in our tests, it missed measured formation enthalpies by 0.08 eV per atom and volumes by 1.9% on average. Its competing phases and elements may have used any of our builds. Put on one zero, their energies agreed within 0.13 meV per atom in nine of ten, but about one magnetic run in fifty ended in another state."}, "notes": ["A learned potential took the relaxation's first steps, and DFT finished it. No distortion of lower symmetry was looked for, except any that an order of spins or orbitals brings, so the crystal may be unstable against one.", "The values with spin–orbit coupling rest on a further run, with no atom moved. All the others leave it out.", "The hull is built from a list of measured and predicted phases of these elements, in the same method. Most of those were relaxed by a learned potential and then loosely by DFT, which in a few left the potential's cell as it was.", "A label such as Sb1 counts that element's sites, in the structure's order.", "The formation energy is relative to rhombohedral Sb and trigonal Se.", "Without spin–orbit coupling, a narrow gap in r²SCAN+rVV10 of a compound of Sb, Te, Hg or Tl can be too wide as well as too narrow."], "values": {"formation_energy_eV_per_atom": -0.264, "energy_above_hull_meV_per_atom": 25, "cohesive_energy_eV_per_atom": 3.0, "band_gap_eV": 1.12, "gap_is_direct": false, "least_direct_gap_eV": 1.27, "density_g_per_cm3": 5.57, "volume_Å3_per_atom": 28.65, "magnetic_order": "none", "formation_energy_with_spin_orbit_eV_per_atom": -0.257, "band_gap_with_spin_orbit_eV": 1.08, "least_direct_gap_with_spin_orbit_eV": 1.23, "dimensions_of_bonding": 2, "is_polar": false, "nearest_neighbours_Å": {"Sb–Se": 2.57}, "neighbours": {"Sb1": "5 Se (3 at 2.57 to 2.66 and 2 at 3.32 to 3.44 Å) [SbSe₃ trigonal pyramid; 1 more Se at 3.88 Å]", "Sb2": "4 Se (2 at 2.62, 1 at 2.68 and 1 at 3.22 Å) [SbSe₃ trigonal pyramid; 2 more Se at 3.49 to 3.53 Å]", "Se1": "3 Sb (1 at 2.57, 1 at 2.62 and 1 at 3.22 Å, the nearest two 100° apart)", "Se2": "3 Sb (1 at 2.62, 1 at 2.66 and 1 at 3.32 Å, the nearest two 97° apart)", "Se3": "4 Sb (2 at 2.66 to 2.68 and 2 at 3.44 to 3.49 Å, the nearest two 83° apart)"}, "shortest_distances_of_other_pairs_Å": {"Sb–Sb": 3.55}, "lowest_mixture_of_other_formulas": [{"formula": "SbSe2", "space_group": "C2/m", "share_of_atoms": 0.514, "formation_energy_eV_per_atom": -0.242, "structure_is_by_analogy": true}, {"formula": "Sb8Se9", "space_group": "R-3m", "share_of_atoms": 0.486, "formation_energy_eV_per_atom": -0.235, "structure_is_by_analogy": true}], "energy_above_that_mixture_meV_per_atom": -25}, "measured": ["Measured on Sb2Se3 (Pnma): band gap 1.2 eV (300 K).", "Measured on Sb2Se3 (phase not stated): band gap 1.2 eV (direct, approximate).", "Measured on Sb2Se3 (Pnma): cohesive energy 2.82 eV per atom (heats of formation).", "Measured on Sb2Se3 (orthorhombic, Pnma): density 5.8 g/cm³.", "Measured on Sb2Se3 (orthorhombic, Pnma): density 5.84 g/cm³.", "Measured on Sb2Se3 (Pnma): density 5.81 g/cm³ (300 K).", "Measured on Sb2Se3 (Pnma): formation enthalpy -128.7 kJ/mol (298.15 K).", "Measured on Sb2Se3 (Pnma): formation enthalpy -30.5 kcal/mol (298 K, high-temperature calorimetry).", "Measured on Sb2Se3 (phase not stated): formation enthalpy -133 kJ/mol (298.15 K, derived from enthalpy of mixing at 935 K, liquid mixing calorimetry).", "Measured on Sb2Se3 (orthorhombic, Pnma): smallest direct gap 1.17 eV (298 K).", "Measured on Sb2Se3 (phase not stated): smallest direct gap 1.17 eV (polycrystal, stoichiometric).", "Measured on Sb2Se3 (Pnma): volume 26.92 Å³/atom (diffraction).", "Measured on Sb2Se3 (Pnma): volume 27.09 Å³/atom (diffraction)."], "structure": {"cell": {"a": 4.282, "b": 10.232, "c": 13.724, "beta": 107.64}, "sites": [["Sb", "4e", 0.0932, 0.1746, 0.4886], ["Sb", "4e", 0.3639, 0.1816, 0.76], ["Se", "4e", 0.0968, 0.606, 0.6015], ["Se", "4e", 0.3455, 0.0909, 0.345], ["Se", "4e", 0.4089, 0.7021, 0.3798]], "relaxed_in": "r²SCAN+rVV10", "before_relaxation": {"source": "a calculated one from the Open Quantum Materials Database", "space_group": "P2_1/c", "cell": {"a": 4.207, "b": 10.409, "c": 13.848, "beta": 106.96}, "sites": [["Sb", "4e", 0.0714, 0.1735, 0.4853], ["Sb", "4e", 0.3535, 0.1771, 0.7574], ["Se", "4e", 0.0888, 0.6048, 0.6034], ["Se", "4e", 0.3544, 0.094, 0.3415], ["Se", "4e", 0.3993, 0.7083, 0.3838]]}}, "notes_on_the_results": {"notes": ["Through its 5 Se, Sb1 shares edges with 4 Sb, and corners with 2 Sb (Sb–Se–Sb 83 to 129°). Through its 4 Se, Sb2 shares edges with 2 Sb, and corners with 4 Sb (Sb–Se–Sb 83 to 129°).", "The strongest bonds, judged by their lengths, form layers, and the shortest contact between those is Se–Se at 3.43 Å.", "The crystal lies 25 meV per atom above another structure of this formula, a measured one (COD 1537807) in space group Pnma, whose strongest bonds, judged by their lengths, form chains. That structure has a formation energy of −0.289 eV per atom and 27.5 Å³ per atom, and is listed with 20 atoms in its primitive cell. On its own mesh of k-points, that structure's gap is 1.1 eV in r²SCAN+rVV10.", "No moments survive from a start with parallel spins.", "The band gap is indirect, from a point near k = (0.25, 0, −0.26) to Γ. The least direct gap lies at Γ. Here k is in the reciprocal axes of the conventional cell."]}, "run_times": {"relaxation_and_ground_state": ["The learned potential PET-MAD, first guess at the structure, which DFT may not use (20 atoms): 13 s on 4 vCPUs (AMD EPYC).", "r²SCAN+rVV10 single point (20 atoms, 20 k-points, spin-polarised): 14 s on 16 vCPUs (AMD EPYC).", "r²SCAN+rVV10 single point (20 atoms, 12 k-points): 13 s on 4 vCPUs (AMD EPYC).", "r²SCAN+rVV10 relaxation, 2 runs (20 atoms): 17 s (20 k-points, 11 steps) and 30 s (72 k-points, 6 steps) on 16 vCPUs (AMD EPYC).", "r²SCAN+rVV10 single point with band energies, 2 runs (20 atoms, 20 k-points): 16 s (bands at 30 k-points) and 20 s (bands at 53 k-points) on 16 vCPUs (AMD EPYC).", "r²SCAN+rVV10+SOC single point with band energies (20 atoms, 12 k-points, bands at 12 k-points): 29 s on 16 vCPUs (AMD EPYC).", "Together these used 35 vCPU-minutes."]}}